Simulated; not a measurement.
{"formula": "BaS", "space_group": "Fm-3m", "property": "an insulator's gap by GW with its levels iterated, and r²SCAN's screening held", "method": {"name": "evGW₀, starting from the crystal as relaxed in r²SCAN+rVV10", "program": "VASP 6.6.1; our DFT code", "as_run": ["evGW₀, by VASP on top of our DFT code's G₀W₀, on the structure that r²SCAN+rVV10 relaxed in our DFT code, without spin–orbit coupling or phonons. The levels in G are iterated, while the orbitals and the screening stay r²SCAN's."], "by_quantity": ["band gap, least direct gap: evGW₀"], "in_general": "The quasiparticle levels are put back into the Green's function until they reproduce themselves, while the orbitals and the screening stay r²SCAN's. That suits s and p semiconductors, and fails where r²SCAN's bands are poor. Spin–orbit coupling and phonons are left out. On nine simple solids it missed measured gaps, with phonons' effect removed, by 0.1 eV on average and 0.4 at worst. Our DFT code calculates the first step and VASP the further cycles. Our own scripts extrapolate the first step in plane waves and k-points, add the cycles' change, and interpolate onto denser bands."}, "notes": ["evGW₀, by VASP on top of our DFT code's G₀W₀, on the structure that r²SCAN+rVV10 relaxed in our DFT code, without spin–orbit coupling or phonons. The levels in G are iterated, while the orbitals and the screening stay r²SCAN's.", "Convergence: the first step is our DFT code's, extrapolated in its k-mesh and basis. What the cycles add to it is VASP's, on 27 k-points with the screening cut off at 100 eV. The numerical error is about ±0.09 eV, its largest part from the first step's extrapolations."], "values": {"band_gap_by_evGW₀_in_eV": 4.09, "least_direct_gap_by_evGW₀_in_eV": 4.23}, "structure": {"cell": {"a": 6.392}, "sites": [["Ba", "4a", 0, 0, 0], ["S", "4b", 0.5, 0.5, 0.5]], "relaxed_in": "r²SCAN+rVV10", "starting_structure": "a measured one from the Crystallography Open Database"}, "notes_on_the_results": {"notes": ["Band gap by evGW₀: 4.09 eV, indirect, from Γ to X. The least direct gap is 4.23 eV, at X.", "Between the two edge states r²SCAN gives a gap of 2.55 eV, one step of GW from it gives 3.87 and evGW₀ gives 4.09.", "One step keeps only the share Z of the correction, 0.77 at the top and 0.82 at the bottom, and iterating the levels restores part of the rest."], "on_the_method": {"caveats": ["The numerical error is about ±0.09 eV, its largest part from the first step's extrapolations."], "uncertainty_of_the_calculation": {"band gap": "0.09 eV"}}}, "run_times": {"this_calculation": ["Our DFT code, G₀W₀@r²SCAN quasiparticle energies with their ground state, 5 runs (2 atoms): from 2 s (2×2×2 k-mesh, 156 bands, 100 eV screening cutoff) to 94 s (2×2×2 k-mesh, 1,194 bands, 400 eV screening cutoff) on 4 vCPUs (Intel Xeon), summing to 2.2 min.", "Our DFT code, G₀W₀@r²SCAN quasiparticle energies with their ground state (2 atoms, 2×2×2 k-mesh, 2,187 bands, 600 eV screening cutoff): 3.2 min on 16 vCPUs (Intel Xeon).", "Our DFT code, r²SCAN+rVV10 single point with band energies (2 atoms, 5×5×5 k-mesh, bands at 7 k-points): 2 s on 4 vCPUs (AMD EPYC)."]}}